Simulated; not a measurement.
{"film": "amorphous InGaZnO₄ of low density (5.53 g/cm³)", "defect": "one added H", "method": "Plane-wave PAW DFT in VASP 6.6.1, with the potentials In_d, Ga_d_GW, Zn, O and H, at 450 eV, in a periodic amorphous cell of about 72 metal atoms, made self-consistent at the one k-point (¼, ¼, ¼). Each run begins with a rough one in PBEsol, which in a charged cell gives a BRMIX warning, as it starts from neutral atoms. Every run is a single point at a structure that r²SCAN relaxed in our DFT code, in a cell that a learned potential had quenched. A defect's structure is a minimum from a search about one site. It needn't be the lowest there, nor its charge the stable one. The cell has one defect for about 100 O, and a uniform background cancels any charge. Its O are matched to the perfect film's by the least movement, which also names any vacant site, and a distance from the defect is from the nearest of that site and its H. r²SCAN and LAK are meta-GGAs, and HSE06 is a screened hybrid. A shift is a core electron's binding energy, as XPS sees it, less its element's mean in the perfect cell. An initial-state shift has no hole, and is that of the depth of r²SCAN's 1s level, for the metals too. A shift with the hole comes from the cost in total energy of taking an electron from one atom's O 1s, In 3d, Ga 2p or Zn 2p shell and out of the cell, while the valence electrons relax, without spin, and the atoms and the other core electrons are held. That cost less the 1s level's depth is set against its mean over eight O, or two atoms of that metal, drawn at random from the perfect cell, and the difference is added to the initial-state shift. A defect's cell is aligned with the perfect one on the levels of the half of the atoms that lie furthest from the defect. The atoms described are any hydroxyl's O, the nearest metal to any H on metal and, where electrons are trapped, the nearby metal or pair of metals whose spheres gain most s electrons in r²SCAN. Beside an H, those must also match the metals that hold the electrons in our DFT code. If that leaves no O or no metal, the most changed one is added, which is that within 4 Å whose 1s level the defect moves most, up or down. In, Ga and Zn count as bonded to O within 2.65, 2.35 and 2.5 Å, and to H within 2.45, 2.2 and 2.25, and H to O within 1.3.", "film's_making": "The film is modelled by 8 cubic, periodic and stoichiometric cells of 168 atoms, with no surface and no hydrogen of their own. A learned potential cooled each from a melt, at 10 K/ps from 1,900 to 700 K, in a swollen box that it then released, which left it less dense, with wider voids. r²SCAN relaxed the cells to zero pressure, though a cube keeps a shear stress of about 1 GPa, and aged them: it put a vacancy (neutral, and +2) or a proton at each O, or a hydride beside each metal atom, relaxed, undid that and relaxed again, and kept any form that was over 0.04 eV lower with no O–O or metal–metal bond. A wider search can still find lower ones. A sputtered or ALD film isn't made so, and its structure may differ.", "known_errors": "An initial-state shift can have the wrong sign beside a defect: in our first 450 or so defects, r²SCAN's hole added 0.4 to 1.0 eV at a hydroxyl, and took 0.3 to 1.0 eV from a metal with trapped electrons, 0.2 ± 0.1 from a hydride's metal and 0.1 ± 0.2 from an O beside a vacancy. Beside a charged defect that was alone, with no free carriers, the shifts would be roughly 0.2 eV higher for each positive charge and lower for each negative one, which can be 100% of them, and that isn't added. The few drawn atoms leave the zero of the shifts with a hole unsure by about 0.04 eV, or 8% of a shift of 0.5 eV. In five defects' cells, a cutoff of 600 eV or four k-points moved r²SCAN's shifts by at most 0.01 eV, or 2% of their mean size. Between gases, such shifts were within about 5% of those of PySCF with all electrons, though each metal had only two or three gases. No larger cell was tried, and no second code has repeated a film.", "lab_check": "Against hydroxyls' measured O 1s shifts in eight crystalline hydroxides and oxyhydroxides, r²SCAN's were 14% (0.16 eV) off on average, mostly too small, which passes our bar of 25%. LAK's and HSE06's were 12% off. In amorphous InGaZnO₄, ZnGa₂O₄ and ZnAl₂O₄, seven separations of O 1s from a metal's line, less the same in that metal's own oxide, were 92% (0.23 eV) off in r²SCAN, which misses that bar, though the sources themselves scatter by 0.1 to 0.3 eV. The shifts of metal–metal bonds in GaSe and InSe had the right sign and were 33% too small, but are too few for a test. No shift at a vacancy or a hydride was checked.", "series": "XPS shifts: added H atoms in amorphous InGaZnO₄ of low density (5.53 g/cm³)", "cell": {"name": "cell 5, site 166", "atoms_with_no_defect": "In24 Ga24 Zn24 O96", "side_Å": 13.09, "film's_density_g/cm³": 5.53}, "charge": "+1", "hydrogen_is": "a hydroxyl", "atoms_within_4_Å_of_the_defect_or_described_below,_by_their_numbers_in_this_cell,_xyz_in_Å": "H 168: 0.00 0.00 0.00; O 141: 0.08 -0.31 -0.91; O 157: 1.56 1.54 1.21; In 16: 0.07 -2.42 -0.77; Zn 62: 1.96 -0.07 -1.69; O 125: -0.22 -2.31 1.30; Zn 48: 0.59 0.69 2.68; O 145: -1.12 2.22 1.44; Ga 43: 0.50 2.87 0.44; O 166: -0.61 2.79 -1.12; Zn 52: -0.37 1.65 -2.66; Zn 69: -2.43 2.24 -0.16; O 135: -1.20 0.08 3.26; O 111: 1.97 -2.11 -1.97; O 112: 1.25 0.74 -3.24; O 73: 3.50 0.57 -0.79; Zn 55: -2.57 1.08 2.39; O 164: 1.67 -0.98 3.22; Ga 39: 3.20 1.97 0.35; Ga 28: 1.04 -2.60 2.60; O 109: -3.66 1.12 0.81", "about_this_form": ["A wider search in r²SCAN has since found a lower form at this site and charge."], "atoms": [{"line": "O 1s of atom 141", "is": "a hydroxyl's O", "neighbours_(and_how_many_O_each_metal_has)": "Zn at 2.05 Å (4 O), In at 2.12 Å (5 O); H at 0.967 Å", "from_the_defect_Å": 0.97, "in_the_perfect_film": "Zn at 1.96 Å (4 O), Zn at 1.98 Å (4 O), In at 2.06 Å (5 O)", "moved_from_there_Å": 0.13, "initial-state_shift_in_r²SCAN_eV": 0.78, "of_which_the_change_from_the_perfect_film_eV": 1.49, "shift_with_the_hole_eV": {"r²SCAN": 1.35, "LAK": 1.47, "HSE06": 1.39}}, {"line": "Zn 2p of atom 69", "is": "the most changed metal within 4 Å", "neighbours": "O at 1.93, 1.98, 2.06 and 2.13 Å; nearest metal Zn at 2.80 Å", "from_the_defect_Å": 3.3, "in_the_perfect_film": "O at 1.88, 1.88 and 2.00 Å; nearest metal Zn at 2.71 Å", "moved_from_there_Å": 0.61, "initial-state_shift_in_r²SCAN_eV": 0.65, "of_which_the_change_from_the_perfect_film_eV": -0.46, "shift_with_the_hole_eV": {"r²SCAN": 0.64, "LAK": 0.67, "HSE06": 0.68}}], "other_atoms_within_4_Å": {"columns": "the atom (and its neighbours), its distance from the defect in Å, its initial-state shift in r²SCAN, and the change in that from the perfect film, in eV", "rows": ["O 157 (Ga2Zn) 2.50 0.21 0.08", "In 16 (5 O) 2.54 0.45 0.25", "Zn 62 (4 O) 2.59 -0.06 0.18", "O 125 (In2Ga) 2.66 -0.29 0.22", "Zn 48 (4 O) 2.83 0.12 0.11", "O 145 (InGaZn2) 2.87 -0.09 -0.10", "Ga 43 (5 O) 2.94 0.14 -0.02", "O 166 (GaZn3) 3.06 0.48 0.12", "Zn 52 (4 O) 3.15 -0.13 -0.11", "O 135 (GaZn2) 3.47 -0.12 -0.01", "O 111 (In2GaZn) 3.49 0.90 0.21", "O 112 (GaZn2, was GaZn3) 3.55 -0.47 0.00", "O 73 (GaZn2) 3.63 0.02 0.02", "Zn 55 (4 O) 3.68 -0.03 -0.14", "O 164 (Ga2Zn2, was Ga2Zn) 3.76 0.21 0.17", "Ga 39 (4 O) 3.77 0.08 0.04", "Ga 28 (4 O) 3.83 -0.19 0.17", "O 109 (GaZn2) 3.91 0.04 -0.31"]}, "initial-state_shifts_in_r²SCAN_of_the_cell's_95_O_other_than_a_hydroxyl's": {"mean_change_from_the_perfect_film_of_the_10_within_4_Å_eV": 0.04, "greatest_eV": {"here": 0.96, "at_the_same_sites_in_the_perfect_film": 0.98}, "number_over_+0.8_eV": {"here": 5, "at_the_same_sites_in_the_perfect_film": 4}}, "rough_addition_to_the_shifts_beside_the_defect_if_it_were_alone,_with_no_background_or_free_carriers,_as_a_point_charge_in_the_film's_calculated_static_permittivity_eV": 0.23, "mean_seconds_for_one_hole_on_16_vCPUs,_with_the_last_two_starting_from_r²SCAN's_orbitals": {"the start in PBEsol": 324, "r²SCAN": 515, "LAK": 582, "HSE06": 3258}, "run_times": ["r²SCAN ground state, with core levels and field gradients, in VASP, 2 runs (168 to 169 atoms): 653 to 857 s each on 16 vCPUs (AMD EPYC, Intel Xeon).", "single points with a core hole in r²SCAN, then LAK, then HSE06, in VASP, 2 runs (169 atoms): 4,624 to 4,738 s each on 16 vCPUs (AMD EPYC).", "LAK ground state, with core levels and field gradients, in VASP (169 atoms): 851 s on 16 vCPUs (AMD EPYC).", "HSE06 ground state, with core levels and field gradients, in VASP (169 atoms): 3,384 s on 16 vCPUs (AMD EPYC)."]}